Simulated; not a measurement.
{"fragment": "Ta(CH3O)", "formula": "TaCH3O", "face": "ε-TaN(10-11)", "about": "Part of a network of reactions for the thermal atomic layer deposition of TaN on itself. The slab was cut from the crystal at rev-vdW-DF2's lattice (a = 5.210, c = 2.913 Å), and is 9.2 Å thick, with its lowest 58% of atoms held and N outermost. In rev-vdW-DF2 it had the lowest surface energy of 12 endings with the film's own formula, of 4 low-index faces that aren't polar, each in its smallest cell. In rev-vdW-DF2's tests of this slab with Cl, CO and an adatom, a finer k-mesh than the energies' moved an energy of adsorption by up to 0.02 eV (0.7%), a wider cell (where the site was the same) by 0.006 eV (0.3%), and more held layers by 0.03 eV (1.1%), where the percentages are of those energies' mean size. Vibrations are taken on a rigid slab, so by the reduced mass the stretch of a bond to one of its N, other than H's, can be a quarter or more too low. The film is taken to be this form of the crystal, though it may grow in another, or be amorphous.", "method": "Plane-wave PAW DFT. rev-vdW-DF2 made the structures and vibrations, from starts that learned potentials proposed, and r²SCAN+rVV10, optB88-vdW and RPBE are single points on those structures. optB88-vdW is close kin to rev-vdW-DF2, so their agreement shows little, and RPBE has no dispersion, so it binds large fragments too weakly. A star marks what is adsorbed. Each fragment is alone in its cell on a clean face, where a film that grows is crowded and rough. Energies are electronic, with no zero-point energy unless they say so. The slab is Ta48N48, with its lowest 56 atoms held, in a cell of 1.12 nm² by 27.5 Å, with a dipole correction. Its k-mesh is 2×2 shifted for structures and 3×3 shifted for energies, which are extrapolated from a Gaussian smearing of 0.2 eV. Each energy had a search for lower electronic states. rev-vdW-DF2's also tested for a magnet, and the other methods have spin only where it found one. Free molecules and solids were relaxed in rev-vdW-DF2 too, in cells and meshes of their own, and each method has one cutoff for them and the slab. Atoms count as bonded within 1.22 times the sum of their covalent radii plus 0.1 Å, and hollows of different stacking aren't told apart. Wavenumbers are with the slab held still, so by the reduced mass the stretch of a bond to one of its atoms is too low, by up to about half where that atom is much the lighter.", "search": "The learned potential PET-MAD relaxed 112 starts, which were made by docking it at random sites. It then tried 64 changes to the lowest. Another learned potential relaxed 144 more starts. DFT relaxed 5 of the proposed structures.", "known_errors": ["Against 9 binding energies of H, O and small molecules on Ru, Rh and Ir, derived from measurements, the mean absolute error was 0.33 eV (29% of the mean size) in rev-vdW-DF2, 0.49 (43%) in r²SCAN+rVV10, 0.33 (29%) in optB88-vdW and 0.29 (25%) in RPBE. In rev-vdW-DF2, all of them were too strong. RPBE's error is mostly that of NH₃ and two alkanes, which it binds too weakly or not at all. In rev-vdW-DF2, 7 differences between them of over 0.2 eV (0.61 on average) were 25% off, and 100% had the right sign. So rev-vdW-DF2 missed our pass mark (0.2 eV and 25%, with differences under 50% off and 85% right in sign). Trends between faces are barely tested. No measured case had a halogen, a precursor or a large ligand, or was on Mo or a compound.", "In all 26 whole reactions that were checked against tabulated enthalpies (of metal halides, carbonyls and RuO₄), all four methods put the way from the gaseous precursor to the film too far uphill, by a mean 1.6 to 1.9 eV a molecule (47% to 57% of the mean size). Their spread doesn't show this error, and how it's shared among the steps is unknown.", "A random 75 early fragments were searched again, about three times as hard and from another seed. In rev-vdW-DF2 that found a state over 0.1 eV lower (3% of a mean formation energy) in 6 of them, by at most 0.8 eV. The larger ones among them had had about 50 to 65 starts on PET-MAD, where later ones have 112."], "first_starts_that_became_something_else_on_PET-MAD": {"Ta* + CH3O*": 1}, "formation_energy_eV": {"reaction": "Ta(solid) + CH4(g) + H2O(g) → Ta(CH3O)* + 1.5 H2(g)", "rev-vdW-DF2": -0.05, "r²SCAN+rVV10": 0.03, "optB88-vdW": -0.2, "RPBE": 0.44, "range": "0.64 eV, 356% of their mean size (0.23 eV without RPBE)", "signs": "differ, but only by RPBE's"}, "in_rev-vdW-DF2": {"bonded": "Ta to 2 N and 4 Ta", "bonds_to_the_slab_Å": {"Ta1–N(s)": [2.02, 2.08], "Ta1–Ta(s)": [2.87, 2.88, 3.12, 3.34]}, "own_bonds_Å": {"C2–H3": 1.1, "C2–H4": 1.1, "C2–H5": 1.1, "Ta1–O6": 1.88, "C2–O6": 1.41}, "bader_charge_e": 0.83, "bader_charges_e": {"Ta1": 1.41, "C2": 0.54, "H3": 0.02, "H4": 0.02, "H5": 0.02, "O6": -1.17}, "work_function_eV": {"clean": 4.28, "with_it": 3.85}, "d_band_centre_of_the_bonded_atoms_when_clean_eV": 0.95, "largest_move_of_a_slab_atom_Å": 0.2, "wavenumbers_cm-1": "12 26 44 83 129 163 190 200 494 1138 1141 1151 1429 1440 1442 2921 2991 2994", "poses_and_their_eV_above_it_on_the_structures_mesh": [["Ta to 2 N and 4 Ta", 0.0], ["Ta to 2 N and 4 Ta; O to 1 Ta", 0.32]], "structure_Å": "Ta1 0.00 0.00 1.01; C2 0.43 0.59 4.19; H3 0.39 -0.27 4.88; H4 1.44 1.03 4.23; H5 -0.30 1.34 4.50; O6 0.15 0.16 2.88; Ta(s) -1.71 0.19 -1.29; Ta(s) 0.24 2.75 -0.87; Ta(s) 0.30 -2.48 -0.86; N(s) 0.35 0.70 -0.91; Ta(s) 2.45 0.08 -0.49; N(s) -1.22 -1.37 0.16"}, "run_times": ["a search for a fragment's poses with the learned potential PET-MAD (102 atoms): 838 s on 16 vCPUs (Intel Xeon).", "relaxations with a learned potential, and not DFT (102 atoms): 30 s on one shared H100.", "rev-vdW-DF2 relaxation of a slab, 6 runs (96 to 102 atoms): 72 to 1,652 s each on 16 vCPUs (AMD EPYC, Intel Xeon).", "rev-vdW-DF2 single point on a slab, with a search for lower electronic states, 3 runs (96 to 102 atoms): 88 to 1,065 s each on 16 vCPUs (AMD EPYC, Intel Xeon).", "r²SCAN+rVV10 single point on a slab, with a search for lower electronic states, 2 runs (96 to 102 atoms): 280 to 663 s each on 16 vCPUs (AMD EPYC, Intel Xeon).", "optB88-vdW single point on a slab, with a search for lower electronic states, 2 runs (96 to 102 atoms): 127 to 161 s each on 16 vCPUs (Intel Xeon).", "RPBE single point on a slab, with a search for lower electronic states, 2 runs (96 to 102 atoms): 103 to 167 s each on 16 vCPUs (Intel Xeon).", "rev-vdW-DF2 force constants of an adsorbate by finite differences in the DFT code (102 atoms): 1,345 s on 16 vCPUs (AMD EPYC)."]}